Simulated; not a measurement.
{"formula": "Cu2GeSe3", "space_group": "Imm2", "property": "core-level shift in X-ray photoemission", "of": {"line": "Cu 2p", "reference": "copper, in space group 225"}, "method": {"name": "r²SCAN without spin–orbit coupling, with a core electron lifted to the Fermi level on one atom in a supercell of 48 atoms, and the valence electrons relaxed (ΔSCF). Our own script subtracts the reference crystal's result", "program": "VASP 6.6.1", "known_error": "In our tests on 43 lines of metals it missed the measured shifts by 0.3 eV on average, and Pd's and Pt's in intermetallics were about 0.6 too high."}, "notes": ["A positive shift is a higher binding energy than the reference's. The initial-state part is from the level's depth in the ground state, and the screening part is positive where the hole is screened less well than in the reference. Satellites, vibrations and surfaces are left out.", "The level's depth is from the crystal's own cell, and the screening part from two runs of the supercell with the same settings, with the hole and without. There the hole's atom is a species of its own, and the others may have softer PAW files.", "The reference was calculated at its measured structure.", "The remaining notes are on the crystal's structure and ground state.", "r²SCAN puts Cu's and Ag's filled d levels too high, so such a compound's gap is typically 0.6 to 1.1 eV too narrow, and can close."], "values": {"binding_energy_from_the_fermi_level_eV": 932.45, "binding_energy_shift_eV": -0.25, "initial_state_part_eV": -0.89, "screening_part_eV": 0.64, "counted_from": "the Fermi level", "reference_counted_from": "the Fermi level"}, "structure": {"cell": {"a": 3.986, "b": 11.727, "c": 5.537}, "sites": [["Cu", "4d", 0, 0.3327, 0], ["Ge", "2a", 0, 0, 0.0293], ["Se", "2b", 0, 0.5, 0.255], ["Se", "4d", 0, 0.1699, 0.2629]], "relaxed_in": "r²SCAN", "starting_structure": "a calculated one from the Materials Project"}, "ground_state": {"method": "r²SCAN", "program": "our DFT code", "energy_above_hull_meV_per_atom": 12, "magnetic_order": "none"}, "run_times": {"this_property": ["VASP, r²SCAN ground state with its core levels, 2 runs: 18 s (1 atom, 26×26×26 k-mesh) and 38 s (6 atoms, 648 k-points) on 16 vCPUs (AMD EPYC).", "VASP, r²SCAN ΔSCF core-level binding energy from a ground state and a core-hole run, 2 runs: 3.9 min (27 atoms, 4×4×4 k-mesh) and 12 min (48 atoms, 36 k-points) on 16 vCPUs.", "Together these used 4.4 vCPU-hours.", "Its runs, timed or not, include those on its reference."]}}